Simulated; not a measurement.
{"material": "amorphous Ge₁₅S₅₀Se₃₅", "nominal_atomic_percent": {"Ge": 15.0, "S": 50.0, "Se": 35.0}, "how_its_cells_were_made": "A learned potential (a NEP) cooled 6 melts of about 100 atoms (starting temperature 1200 K) at 0.7 K/ps, under 0.3 GPa, and another, PET-MAD, annealed them. VASP, in r²SCAN+rVV10 without spin, then relaxed each glass's atoms and volume at 0 K. The melts were cooled under a load, which was chosen to bring six trial glasses near their measured densities. So fast a quench leaves more disorder than a real glass has, and the composition may really crystallise or unmix.", "cell": "Number 3 of 6. One cell's values scatter about the glass's.", "atoms_in_the_cell": {"Ge": 15, "S": 50, "Se": 35}, "structure": {"method": "A learned potential's quench, last relaxed in r²SCAN+rVV10 by our DFT code.", "cubic_cell_side_angstrom": 14.321, "positions_angstrom": {"Ge": [[5.5, 1.46, 11.19], [9.32, 6.77, 2.72], [13.71, 8.95, 13.73], [1.06, 13.77, 9.27], [11.48, 2.58, 11.53], [6.64, 8.94, 2.53], [3.03, 8.79, 5.62], [0.51, 6.95, 4.16], [12.52, 11.66, 9.54], [1.24, 2.94, 7.97], [13.67, 4.79, 10.24], [14.23, 2.91, 13.03], [13.49, 9.93, 2.57], [0.99, 6.34, 7.59], [4.85, 11.08, 4.85]], "S": [[10.02, 5.52, 1.01], [13.46, 3.38, 8.51], [8.69, 1.99, 2.12], [2.94, 7.2, 10.93], [5.56, 8.16, 0.71], [14.13, 5.62, 5.84], [11.59, 4.76, 10.98], [6.26, 10.62, 12.51], [1.09, 7.52, 13.71], [3.2, 12.2, 11.14], [10.92, 2.65, 13.7], [12.53, 8.41, 1.21], [6.03, 11.04, 2.96], [12.52, 3.87, 14.18], [1.83, 8.42, 7.46], [13.81, 10.74, 11.11], [6.41, 7.44, 4.19], [2.52, 4.79, 8.16], [9.95, 0.39, 1.71], [5.76, 0.23, 1.13], [9.51, 6.37, 5.94], [1.35, 13.11, 11.41], [8.93, 12.99, 2.1], [7.32, 11.94, 8.11], [14.07, 5.81, 2.39], [5.52, 13.08, 5.62], [4.85, 2.25, 5.65], [2.19, 3.76, 0.89], [2.62, 10.79, 4.64], [12.06, 11.66, 2.59], [0.21, 11.03, 14.01], [13.38, 1.4, 11.67], [13.03, 0.89, 3.85], [3.95, 0.91, 12.71], [7.3, 5.89, 3.14], [2.13, 8.54, 12.18], [2.17, 1.42, 9.3], [10.2, 1.55, 10.05], [10.84, 6.33, 4.31], [7.41, 12.41, 6.11], [4.8, 3.46, 10.52], [11.96, 12.82, 5.9], [11.48, 0.35, 5.37], [13.18, 13.75, 8.94], [1.38, 2.02, 0.13], [2.77, 10.84, 9.71], [0.94, 4.43, 11.76], [10.17, 11.46, 13.61], [10.81, 12.84, 12.26], [4.84, 13.75, 13.84]], "Se": [[4.95, 6.6, 11.79], [2.89, 7.02, 4.07], [5.22, 9.33, 6.39], [0.18, 13.74, 3.93], [1.19, 2.39, 5.67], [13.97, 6.98, 9.43], [1.84, 0.16, 5.67], [4.23, 2.61, 3.52], [4.52, 4.43, 12.52], [9.0, 9.05, 2.18], [1.14, 4.09, 2.8], [2.28, 12.19, 7.96], [5.84, 9.41, 10.63], [8.24, 12.24, 0.12], [13.71, 8.98, 4.7], [4.07, 0.47, 2.63], [4.84, 9.99, 14.02], [8.39, 6.06, 13.97], [1.23, 10.62, 1.63], [12.39, 9.07, 11.76], [9.51, 2.96, 3.9], [9.33, 7.97, 12.98], [10.34, 9.55, 7.53], [10.96, 11.38, 4.46], [9.13, 7.29, 10.72], [6.64, 3.39, 6.16], [5.48, 0.38, 9.08], [8.48, 2.84, 10.53], [7.99, 9.16, 9.83], [10.52, 7.16, 7.67], [7.69, 13.82, 9.18], [7.55, 1.69, 12.36], [12.61, 10.16, 7.66], [8.5, 2.0, 5.79], [10.28, 12.0, 10.26]]}}, "density": {"method": "The volume that VASP's r²SCAN+rVV10 gave after the learned potential's quench.", "known_error": "It was about 4% under the measured density in 32 chalcogenide glasses and films.", "g_per_cm3": 3.08}, "thermal_conductivity": {"method": "Calculated by the harmonic theory of Allen and Feldman, in r²SCAN+rVV10 without spin, by our plane-wave PAW DFT code. That relaxed the cell's atoms again at its volume, to 0.003 eV/Å, and found its force constants by perturbation theory, at 300 eV and Γ. They were interpolated to 4×4×4 wavevectors, with the long-ranged forces of the Born charges. A mode's diffusivity sums its couplings to the others by the heat flux, and we gave that sum's delta function a Gaussian's standard deviation of 0.51 meV, which is four spacings of the lower half of the modes. The modes have Bose–Einstein statistics, and the structure is frozen at every temperature. Anharmonicity, the long free paths of sound waves, any electrons' heat and a film's interfaces are left out.", "known_error": "It usually reads low, and it failed its check on changes. For about 35 chalcogenide glasses and films at room temperature, it gave a median of about 0.75 of the measured value, and 0.6 to 1.15 for eight in ten. Most bulk selenides read about 0.7, as did Ge₂Sb₂Te₅, the best-measured film, while one laboratory's films and two Te-rich glasses mostly read high. It followed the changes among bulk Ge–Ga–Se glasses, but among like tellurides it did worse than assuming none. Other temperatures are unchecked, and many such glasses soften or crystallise below 600 K.", "at_300_k_w_per_m_k": 0.135, "along_x_y_and_z_at_300_k_w_per_m_k": [0.117, 0.126, 0.163], "by_temperature_w_per_m_k": {"100 K": 0.121, "150 K": 0.128, "200 K": 0.132, "250 K": 0.134, "300 K": 0.135, "400 K": 0.137, "500 K": 0.137, "600 K": 0.138}}, "dielectric_response": {"method": "Perturbation theory in r²SCAN+rVV10 by our DFT code, on one shifted k-point, with the ions' part from the harmonic modes at Γ. One soft mode can dominate that part in a cell.", "known_error": "These weren't checked against measurements, and defect levels in a quenched cell's gap can inflate them. In 99 chalcogenide cells the electronic constant was a median 6% above that of a method in VASP, and the static one 9%.", "electronic_dielectric_constant": 5.22, "static_dielectric_constant": 6.45, "mean_born_charges_e": {"Ge": 2.52, "S": -0.62, "Se": -0.19}}, "run_times": ["r²SCAN+rVV10 relaxation, perturbation theory with a field and Allen–Feldman sums in our DFT code (100 atoms): 791 s on 16 vCPUs (AMD EPYC)."]}